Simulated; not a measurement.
{"material": "amorphous GeO₂ on 3C-SiC", "family": "amorphous insulators on silicon, germanium and other cubic channels", "design": {"channel": "3C-SiC", "host": "Ge", "guest": null, "share": 0.2, "nitrogen": 0}, "what": "one periodic stack of amorphous GeO₂ and 3C-SiC(001), with two interfaces", "formula": "C60Ge30O80Si70", "method": "A stack is periodic, with two abrupt interfaces on 3C-SiC(001), and has no native oxide, interlayer, hydrogen or fixed charge. Both of the channel's faces end in Si. The insulator has just enough extra anions to take the electrons of the faces' cut bonds. The insulator was melted and quenched between the faces by the learned potential PET-MAD, with every mass set to 25 u, under restraints that keep the channel whole, its back bonds free of anions, the anions apart and the film unpolarised. Then r²SCAN relaxed it for up to about eight steps at one k-point, with the channel's inner planes held, and lined up the two sides by the potentials at their atoms. The insulator's edges are medians over 6 cells of the glass alone, which PET-MAD quenched and r²SCAN relaxed. They are from PBE0 with 1/ε∞ of exact exchange, in one snapshot of PET-MAD's zero-point and 300 K vibrations. The channel's edges are HSE06's at r²SCAN's lattice, with the valence edge raised as spin–orbit coupling raises r²SCAN's. The code is our DFT code, but for the channel's lattice and spin–orbit shift and the glass's ε∞, which are VASP's.", "check_against_measurements": {"summary": "This method failed its check, against internal photoemission from one group on 12 channels and photoemission from seven groups on silicon. Between channels, a change in the insulator's conduction edge over the channel's valence edge was 0.68 eV off (root mean square), where 0.5 was allowed and predicting no change gives 0.70. A change of insulator was 0.69 eV off for electrons, against 0.64, and 0.87 for holes, against 0.92. Without silica, both were about twice as far off as predicting no change. Against internal photoemission, the conduction edges of insulators other than silica lay 0.5 eV too low on silicon, on average, and 0.5 eV too high on germanium. Barriers for holes were 0.7 eV too high on average, and Al₂O₃'s and HfO₂'s on silicon 0.9 to 2.3 eV too high. Nine of the alloy channels weren't compared, SiGe among them. The channel's gap, which the barrier for electrons subtracts, is unchecked, as are the density, the permittivity and the bonds.", "properties": {}}, "caveats": ["The potential feels no long-range field, and it sets where the ions near the interface end up, and so the interface's dipole. Melting eight pairs again in r²SCAN moved their mean barriers by up to 0.7 eV, and the standard errors leave that out.", "A stack has a gap if r²SCAN gives it over 0.3 eV at its one k-point. The others are averaged in, and the mean is unsound if they are the majority.", "By our own rule, a cell is partly crystallised if its cations' strongest Bragg peak is over half a perfect crystal's. Glassy ones have 0.15 to 0.4 of it, and some lie between.", "The hybrid's gaps of these glasses can miss those of real films by about 2 eV either way. Silica's is 9.9 eV against a measured 8.9 (Afanas'ev and Stesmans, 2000)."], "this_stack": {"electron_barrier_ev": 0.418, "hole_barrier_ev": 4.006, "r2scan_gap_at_one_k_point_ev": 0.344}, "mean_of_all_stacks": {"electron_barrier_ev": 0.73, "hole_barrier_ev": 3.694, "percent_with_a_gap": 80.0}, "partly_crystallised": false, "strongest_bragg_peak_of_the_cations": 0.286, "mean_atom_of_the_channel_faces": {"bonds_to_insulator_anions": 2.0, "bonds_to_insulator_cations": 0.0, "bonds_along_the_face": 0.0, "share_with_under_four_bonds": 0.0}, "largest_force_left_ev_angstrom": 0.098, "quench_ps": 14.1, "structure_from_learned_potential": {"lattice_angstrom": [[8.708, 4.354, 0.0], [-4.354, 8.708, 0.0], [0.0, 0.0, 34.562]], "sites_fractional": [["Si", 0.0025, 0.9989, 0.3775], ["Si", 0.2948, 0.1013, 0.3764], ["Si", 0.2319, 0.4004, 0.3823], ["Si", 0.5084, 0.5049, 0.3761], ["Si", 0.433, 0.8167, 0.3798], ["Si", 0.7161, 0.906, 0.3754], ["Si", 0.5824, 0.1943, 0.3755], ["Si", 0.8636, 0.2946, 0.3832], ["Si", 0.7855, 0.596, 0.3753], ["Si", 0.0647, 0.7031, 0.3854], ["C", 0.252, 0.2541, 0.3462], ["C", 0.3535, 0.9503, 0.3468], ["C", 0.4533, 0.6582, 0.3476], ["C", 0.5466, 0.3504, 0.3451], ["C", 0.6494, 0.0505, 0.3448], ["C", 0.7508, 0.7507, 0.3447], ["C", 0.8424, 0.4432, 0.3473], ["C", 0.9468, 0.1556, 0.3495], ["C", 0.0481, 0.8465, 0.3472], ["C", 0.1487, 0.5511, 0.3536], ["Si", 0.0975, 0.2041, 0.3165], ["Si", 0.2005, 0.8966, 0.3161], ["Si", 0.2977, 0.604, 0.3177], ["Si", 0.3985, 0.3007, 0.3141], ["Si", 0.5, 0.9997, 0.3142], ["Si", 0.6004, 0.7021, 0.3142], ["Si", 0.6978, 0.3975, 0.3144], ["Si", 0.8008, 0.1024, 0.3152], ["Si", 0.9016, 0.7992, 0.3145], ["Si", 0.9995, 0.497, 0.3178], ["C", 0.15, 0.05, 0.2834], ["C", 0.45, 0.15, 0.2834], ["C", 0.35, 0.45, 0.2834], ["C", 0.65, 0.55, 0.2834], ["C", 0.55, 0.85, 0.2834], ["C", 0.85, 0.95, 0.2834], ["C", 0.75, 0.25, 0.2834], ["C", 0.05, 0.35, 0.2834], ["C", 0.95, 0.65, 0.2834], ["C", 0.25, 0.75, 0.2834], ["Si", 0.0, 0.0, 0.252], ["Si", 0.3, 0.1, 0.252], ["Si", 0.2, 0.4, 0.252], ["Si", 0.5, 0.5, 0.252], ["Si", 0.4, 0.8, 0.252], ["Si", 0.7, 0.9, 0.252], ["Si", 0.6, 0.2, 0.252], ["Si", 0.9, 0.3, 0.252], ["Si", 0.8, 0.6, 0.252], ["Si", 0.1, 0.7, 0.252], ["C", 0.25, 0.25, 0.2205], ["C", 0.35, 0.95, 0.2205], ["C", 0.45, 0.65, 0.2205], ["C", 0.55, 0.35, 0.2205], ["C", 0.65, 0.05, 0.2205], ["C", 0.75, 0.75, 0.2205], ["C", 0.85, 0.45, 0.2205], ["C", 0.95, 0.15, 0.2205], ["C", 0.05, 0.85, 0.2205], ["C", 0.15, 0.55, 0.2205], ["Si", 0.1, 0.2, 0.189], ["Si", 0.2, 0.9, 0.189], ["Si", 0.3, 0.6, 0.189], ["Si", 0.4, 0.3, 0.189], ["Si", 0.5, 1.0, 0.189], ["Si", 0.6, 0.7, 0.189], ["Si", 0.7, 0.4, 0.189], ["Si", 0.8, 0.1, 0.189], ["Si", 0.9, 0.8, 0.189], ["Si", 1.0, 0.5, 0.189], ["C", 0.15, 0.05, 0.1575], ["C", 0.45, 0.15, 0.1575], ["C", 0.35, 0.45, 0.1575], ["C", 0.65, 0.55, 0.1575], ["C", 0.55, 0.85, 0.1575], ["C", 0.85, 0.95, 0.1575], ["C", 0.75, 0.25, 0.1575], ["C", 0.05, 0.35, 0.1575], ["C", 0.95, 0.65, 0.1575], ["C", 0.25, 0.75, 0.1575], ["Si", 0.0, 0.0, 0.126], ["Si", 0.3, 0.1, 0.126], ["Si", 0.2, 0.4, 0.126], ["Si", 0.5, 0.5, 0.126], ["Si", 0.4, 0.8, 0.126], ["Si", 0.7, 0.9, 0.126], ["Si", 0.6, 0.2, 0.126], ["Si", 0.9, 0.3, 0.126], ["Si", 0.8, 0.6, 0.126], ["Si", 0.1, 0.7, 0.126], ["C", 0.25, 0.25, 0.0945], ["C", 0.35, 0.95, 0.0945], ["C", 0.45, 0.65, 0.0945], ["C", 0.55, 0.35, 0.0945], ["C", 0.65, 0.05, 0.0945], ["C", 0.75, 0.75, 0.0945], ["C", 0.85, 0.45, 0.0945], ["C", 0.95, 0.15, 0.0945], ["C", 0.05, 0.85, 0.0945], ["C", 0.15, 0.55, 0.0945], ["Si", 0.0999, 0.2004, 0.0645], ["Si", 0.2002, 0.9014, 0.0634], ["Si", 0.3028, 0.6039, 0.0623], ["Si", 0.3986, 0.3039, 0.0648], ["Si", 0.4987, 0.0023, 0.0639], ["Si", 0.5997, 0.7019, 0.0601], ["Si", 0.7012, 0.4012, 0.0628], ["Si", 0.8012, 0.0953, 0.0644], ["Si", 0.8972, 0.7959, 0.0622], ["Si", 0.0006, 0.4983, 0.0636], ["C", 0.1473, 0.0529, 0.0335], ["C", 0.447, 0.1558, 0.0347], ["C", 0.3515, 0.451, 0.0325], ["C", 0.6516, 0.5517, 0.0253], ["C", 0.5471, 0.8577, 0.0295], ["C", 0.8466, 0.9461, 0.0308], ["C", 0.7536, 0.2454, 0.035], ["C", 0.0521, 0.3476, 0.0331], ["C", 0.9496, 0.6442, 0.031], ["C", 0.2536, 0.7553, 0.0297], ["Si", 0.0021, 0.9945, 0.0023], ["Si", 0.2931, 0.1209, 0.0042], ["Si", 0.1984, 0.4065, 0.0022], ["Si", 0.498, 0.4723, 0.9978], ["Si", 0.3902, 0.8391, 0.9977], ["Si", 0.6911, 0.9241, 0.9982], ["Si", 0.601, 0.2008, 0.0062], ["Si", 0.9058, 0.2794, 0.0041], ["Si", 0.8233, 0.566, 0.9955], ["Si", 0.0995, 0.7005, 0.0012], ["O", 0.9532, 0.1391, 0.9802], ["O", 0.4258, 0.8327, 0.56], ["O", 0.7157, 0.2371, 0.4007], ["O", 0.0616, 0.3104, 0.5002], ["Ge", 0.6231, 0.5074, 0.8015], ["O", 0.1347, 0.4111, 0.5808], ["O", 0.6187, 0.6206, 0.9107], ["O", 0.895, 0.8667, 0.5579], ["Ge", 0.6762, 0.1497, 0.5134], ["Ge", 0.0695, 0.7047, 0.4742], ["Ge", 0.7868, 0.2946, 0.7602], ["O", 0.7691, 0.8927, 0.8013], ["O", 0.3717, 0.1314, 0.5447], ["Ge", 0.3339, 0.1531, 0.6412], ["Ge", 0.0632, 0.3789, 0.4534], ["O", 0.9629, 0.7393, 0.6722], ["O", 0.4471, 0.2687, 0.6214], ["O", 0.581, 0.8615, 0.4], ["O", 0.7117, 0.3492, 0.717], ["O", 0.3167, 0.7724, 0.8073], ["O", 0.8749, 0.4485, 0.5604], ["O", 0.6724, 0.3359, 0.7986], ["O", 0.5303, 0.98, 0.7563], ["O", 0.8136, 0.6597, 0.6111], ["Ge", 0.3143, 0.894, 0.4608], ["O", 0.6703, 0.6191, 0.6809], ["O", 0.5418, 0.4039, 0.5484], ["O", 0.9008, 0.7729, 0.4758], ["O", 0.3267, 0.9978, 0.6174], ["O", 0.6843, 0.3861, 0.6196], ["O", 0.4671, 0.6118, 0.4926], ["O", 0.107, 0.6916, 0.6006], ["Ge", 0.6053, 0.4932, 0.7121], ["O", 0.178, 0.3123, 0.4193], ["O", 0.751, 0.6054, 0.8245], ["O", 0.2431, 0.9209, 0.7445], ["O", 0.336, 0.6631, 0.8862], ["O", 0.4153, 0.517, 0.9588], ["O", 0.8556, 0.9537, 0.3995], ["Ge", 0.3236, 0.976, 0.5665], ["O", 0.4432, 0.4251, 0.7016], ["Ge", 0.9968, 0.003, 0.5741], ["Ge", 0.9281, 0.3055, 0.5339], ["O", 0.0518, 0.8496, 0.98], ["O", 0.9528, 0.1745, 0.5688], ["O", 0.0437, 0.6172, 0.5219], ["O", 0.9175, 0.6374, 0.4002], ["O", 0.3756, 0.4609, 0.4012], ["O", 0.1151, 0.5477, 0.4514], ["O", 0.153, 0.9637, 0.5531], ["O", 0.235, 0.5215, 0.6522], ["O", 0.4403, 0.1469, 0.399], ["O", 0.6477, 0.1495, 0.5649], ["Ge", 0.2404, 0.7463, 0.7623], ["O", 0.8657, 0.5964, 0.7356], ["O", 0.0926, 0.657, 0.7756], ["O", 0.2709, 0.0712, 0.4658], ["Ge", 0.0162, 0.5159, 0.7503], ["O", 0.5849, 0.5808, 0.7569], ["Ge", 0.831, 0.4798, 0.6082], ["Ge", 0.4092, 0.4772, 0.5214], ["O", 0.1541, 0.4399, 0.7259], ["O", 0.8184, 0.8024, 0.8804], ["O", 0.324, 0.3522, 0.4943], ["O", 0.8597, 0.6398, 0.9542], ["O", 0.3436, 0.8013, 0.4183], ["O", 0.6474, 0.5507, 0.3999], ["Ge", 0.5029, 0.7662, 0.5172], ["O", 0.2131, 0.7986, 0.4922], ["O", 0.3936, 0.105, 0.6892], ["O", 0.3209, 0.5778, 0.5552], ["O", 0.1767, 0.235, 0.6486], ["O", 0.9539, 0.428, 0.6436], ["Ge", 0.4481, 0.6433, 0.9249], ["O", 0.6443, 0.0718, 0.9805], ["O", 0.5431, 0.1815, 0.4816], ["O", 0.8572, 0.4108, 0.9793], ["Ge", 0.2888, 0.5159, 0.6995], ["O", 0.2467, 0.2614, 0.9803], ["Ge", 0.4166, 0.6887, 0.8411], ["O", 0.0965, 0.7863, 0.4249], ["Ge", 0.8156, 0.7093, 0.6986], ["O", 0.673, 0.7408, 0.53], ["O", 0.7616, 0.0032, 0.4992], ["O", 0.803, 0.1176, 0.7576], ["Ge", 0.391, 0.9924, 0.7262], ["O", 0.1467, 0.5517, 0.9803], ["Ge", 0.9589, 0.7641, 0.6205], ["Ge", 0.7149, 0.9627, 0.7572], ["O", 0.1509, 0.0474, 0.3976], ["O", 0.3251, 0.6746, 0.7226], ["Ge", 0.723, 0.7771, 0.8372], ["O", 0.3368, 0.9868, 0.9799], ["O", 0.562, 0.331, 0.9802], ["O", 0.9188, 0.3459, 0.4249], ["O", 0.4712, 0.5233, 0.8286], ["Ge", 0.1439, 0.5831, 0.5611], ["Ge", 0.1255, 0.3975, 0.6308], ["Ge", 0.8095, 0.8394, 0.5139], ["O", 0.981, 0.9455, 0.6225], ["Ge", 0.7544, 0.7306, 0.9228], ["O", 0.5502, 0.8062, 0.8492], ["Ge", 0.3716, 0.1779, 0.495], ["Ge", 0.5772, 0.2966, 0.5871], ["O", 0.7552, 0.8663, 0.7171], ["O", 0.7883, 0.2829, 0.5036], ["O", 0.4761, 0.8987, 0.4842], ["O", 0.9451, 0.3702, 0.773], ["O", 0.4329, 0.7783, 0.9565], ["O", 0.7088, 0.8492, 0.9575]]}, "structure_after_r2scan": {"lattice_angstrom": [[8.708, 4.354, 0.0], [-4.354, 8.708, 0.0], [0.0, 0.0, 34.562]], "sites_fractional": [["Si", 0.0022, 0.9991, 0.3762], ["Si", 0.2964, 0.1, 0.3756], ["Si", 0.233, 0.3977, 0.3813], ["Si", 0.5095, 0.5037, 0.375], ["Si", 0.4344, 0.8117, 0.3778], ["Si", 0.7153, 0.9054, 0.3745], ["Si", 0.5838, 0.1942, 0.3744], ["Si", 0.8649, 0.2931, 0.3816], ["Si", 0.7876, 0.5958, 0.3746], ["Si", 0.0686, 0.7014, 0.3846], ["C", 0.2527, 0.2525, 0.3456], ["C", 0.3542, 0.9482, 0.3465], ["C", 0.4553, 0.6558, 0.3463], ["C", 0.5474, 0.3499, 0.3445], ["C", 0.65, 0.05, 0.3443], ["C", 0.7517, 0.7503, 0.3444], ["C", 0.8437, 0.4431, 0.3468], ["C", 0.9473, 0.1555, 0.3486], ["C", 0.0494, 0.8454, 0.3471], ["C", 0.1497, 0.5498, 0.3535], ["Si", 0.0985, 0.2036, 0.316], ["Si", 0.201, 0.8965, 0.316], ["Si", 0.2988, 0.6026, 0.3173], ["Si", 0.3991, 0.3005, 0.3138], ["Si", 0.5005, 0.9993, 0.314], ["Si", 0.6017, 0.7019, 0.3139], ["Si", 0.6985, 0.3975, 0.3141], ["Si", 0.8008, 0.1024, 0.3148], ["Si", 0.9022, 0.7987, 0.3144], ["Si", 0.0002, 0.4972, 0.3176], ["C", 0.15, 0.05, 0.2834], ["C", 0.45, 0.15, 0.2834], ["C", 0.35, 0.45, 0.2834], ["C", 0.65, 0.55, 0.2834], ["C", 0.55, 0.85, 0.2834], ["C", 0.85, 0.95, 0.2834], ["C", 0.75, 0.25, 0.2834], ["C", 0.05, 0.35, 0.2834], ["C", 0.95, 0.65, 0.2834], ["C", 0.25, 0.75, 0.2834], ["Si", 0.0, 0.0, 0.252], ["Si", 0.3, 0.1, 0.252], ["Si", 0.2, 0.4, 0.252], ["Si", 0.5, 0.5, 0.252], ["Si", 0.4, 0.8, 0.252], ["Si", 0.7, 0.9, 0.252], ["Si", 0.6, 0.2, 0.252], ["Si", 0.9, 0.3, 0.252], ["Si", 0.8, 0.6, 0.252], ["Si", 0.1, 0.7, 0.252], ["C", 0.25, 0.25, 0.2205], ["C", 0.35, 0.95, 0.2205], ["C", 0.45, 0.65, 0.2205], ["C", 0.55, 0.35, 0.2205], ["C", 0.65, 0.05, 0.2205], ["C", 0.75, 0.75, 0.2205], ["C", 0.85, 0.45, 0.2205], ["C", 0.95, 0.15, 0.2205], ["C", 0.05, 0.85, 0.2205], ["C", 0.15, 0.55, 0.2205], ["Si", 0.1, 0.2, 0.189], ["Si", 0.2, 0.9, 0.189], ["Si", 0.3, 0.6, 0.189], ["Si", 0.4, 0.3, 0.189], ["Si", 0.5, 1.0, 0.189], ["Si", 0.6, 0.7, 0.189], ["Si", 0.7, 0.4, 0.189], ["Si", 0.8, 0.1, 0.189], ["Si", 0.9, 0.8, 0.189], ["Si", 1.0, 0.5, 0.189], ["C", 0.15, 0.05, 0.1575], ["C", 0.45, 0.15, 0.1575], ["C", 0.35, 0.45, 0.1575], ["C", 0.65, 0.55, 0.1575], ["C", 0.55, 0.85, 0.1575], ["C", 0.85, 0.95, 0.1575], ["C", 0.75, 0.25, 0.1575], ["C", 0.05, 0.35, 0.1575], ["C", 0.95, 0.65, 0.1575], ["C", 0.25, 0.75, 0.1575], ["Si", 0.0, 0.0, 0.126], ["Si", 0.3, 0.1, 0.126], ["Si", 0.2, 0.4, 0.126], ["Si", 0.5, 0.5, 0.126], ["Si", 0.4, 0.8, 0.126], ["Si", 0.7, 0.9, 0.126], ["Si", 0.6, 0.2, 0.126], ["Si", 0.9, 0.3, 0.126], ["Si", 0.8, 0.6, 0.126], ["Si", 0.1, 0.7, 0.126], ["C", 0.25, 0.25, 0.0945], ["C", 0.35, 0.95, 0.0945], ["C", 0.45, 0.65, 0.0945], ["C", 0.55, 0.35, 0.0945], ["C", 0.65, 0.05, 0.0945], ["C", 0.75, 0.75, 0.0945], ["C", 0.85, 0.45, 0.0945], ["C", 0.95, 0.15, 0.0945], ["C", 0.05, 0.85, 0.0945], ["C", 0.15, 0.55, 0.0945], ["Si", 0.0998, 0.2001, 0.0644], ["Si", 0.2002, 0.9015, 0.0631], ["Si", 0.3027, 0.6036, 0.0622], ["Si", 0.3987, 0.3033, 0.0647], ["Si", 0.4985, 0.0018, 0.0635], ["Si", 0.5997, 0.7015, 0.06], ["Si", 0.7015, 0.3998, 0.0628], ["Si", 0.8008, 0.0952, 0.0642], ["Si", 0.8972, 0.7957, 0.0621], ["Si", 0.0006, 0.4979, 0.0635], ["C", 0.1472, 0.0527, 0.033], ["C", 0.4469, 0.1555, 0.0344], ["C", 0.3512, 0.4507, 0.0321], ["C", 0.6515, 0.5508, 0.0253], ["C", 0.547, 0.8563, 0.0285], ["C", 0.8464, 0.9455, 0.0304], ["C", 0.7534, 0.2446, 0.0346], ["C", 0.0516, 0.3471, 0.0328], ["C", 0.9494, 0.6438, 0.0306], ["C", 0.2534, 0.7552, 0.0293], ["Si", 0.0019, 0.9942, 0.002], ["Si", 0.293, 0.1211, 0.0039], ["Si", 0.1979, 0.4057, 0.002], ["Si", 0.4989, 0.4706, 0.9982], ["Si", 0.3885, 0.8396, 0.9971], ["Si", 0.6915, 0.9245, 0.9977], ["Si", 0.6009, 0.2001, 0.0059], ["Si", 0.9058, 0.2783, 0.0037], ["Si", 0.8223, 0.5635, 0.996], ["Si", 0.0993, 0.7, 0.0009], ["O", 0.9532, 0.1382, 0.9795], ["O", 0.4348, 0.7982, 0.5587], ["O", 0.7174, 0.2371, 0.3992], ["O", 0.0617, 0.2851, 0.4987], ["Ge", 0.6367, 0.4677, 0.8046], ["O", 0.134, 0.374, 0.5785], ["O", 0.6138, 0.6324, 0.9071], ["O", 0.8893, 0.8354, 0.5585], ["Ge", 0.6748, 0.1149, 0.5137], ["Ge", 0.0719, 0.6842, 0.4743], ["Ge", 0.7966, 0.2543, 0.761], ["O", 0.7913, 0.8515, 0.7994], ["O", 0.3658, 0.0936, 0.5446], ["Ge", 0.3385, 0.113, 0.6405], ["Ge", 0.0662, 0.3609, 0.4525], ["O", 0.9611, 0.6966, 0.6734], ["O", 0.4465, 0.2343, 0.6212], ["O", 0.5793, 0.8612, 0.3986], ["O", 0.713, 0.3038, 0.7183], ["O", 0.3191, 0.7121, 0.8046], ["O", 0.8742, 0.4096, 0.5601], ["O", 0.6896, 0.2971, 0.8004], ["O", 0.5433, 0.9533, 0.7558], ["O", 0.8143, 0.6202, 0.6117], ["Ge", 0.3116, 0.864, 0.4587], ["O", 0.6669, 0.5772, 0.6828], ["O", 0.5413, 0.3739, 0.5497], ["O", 0.9043, 0.7512, 0.4757], ["O", 0.3404, 0.9569, 0.6174], ["O", 0.6873, 0.3482, 0.6202], ["O", 0.4642, 0.5757, 0.4921], ["O", 0.1052, 0.6489, 0.6025], ["Ge", 0.6075, 0.4488, 0.7144], ["O", 0.1837, 0.3038, 0.4183], ["O", 0.7671, 0.5715, 0.8239], ["O", 0.2579, 0.8802, 0.743], ["O", 0.3416, 0.6492, 0.8844], ["O", 0.4205, 0.5148, 0.9581], ["O", 0.856, 0.9525, 0.3981], ["Ge", 0.3271, 0.9356, 0.5664], ["O", 0.4474, 0.3809, 0.7016], ["Ge", 0.9979, 0.9643, 0.5755], ["Ge", 0.9331, 0.2688, 0.5334], ["O", 0.0503, 0.8487, 0.9793], ["O", 0.9628, 0.1365, 0.5679], ["O", 0.0405, 0.5948, 0.5227], ["O", 0.9208, 0.6366, 0.3993], ["O", 0.3761, 0.4595, 0.3998], ["O", 0.119, 0.5289, 0.4527], ["O", 0.1542, 0.9147, 0.5565], ["O", 0.2468, 0.4724, 0.6491], ["O", 0.4421, 0.1467, 0.3979], ["O", 0.6471, 0.1168, 0.5653], ["Ge", 0.2507, 0.7027, 0.7591], ["O", 0.8641, 0.5468, 0.7348], ["O", 0.0928, 0.6263, 0.7684], ["O", 0.2717, 0.0421, 0.4646], ["Ge", 0.0212, 0.4756, 0.7479], ["O", 0.586, 0.5324, 0.7593], ["Ge", 0.8338, 0.4406, 0.6082], ["Ge", 0.4083, 0.4445, 0.5221], ["O", 0.1561, 0.4002, 0.722], ["O", 0.8228, 0.7856, 0.879], ["O", 0.3232, 0.3189, 0.4956], ["O", 0.8553, 0.635, 0.9537], ["O", 0.3472, 0.7778, 0.4159], ["O", 0.6486, 0.5503, 0.3987], ["Ge", 0.5037, 0.7325, 0.5148], ["O", 0.2183, 0.7712, 0.4927], ["O", 0.3984, 0.0693, 0.6891], ["O", 0.3183, 0.546, 0.5553], ["O", 0.1771, 0.1893, 0.6451], ["O", 0.9593, 0.387, 0.6426], ["Ge", 0.4462, 0.6426, 0.9254], ["O", 0.6438, 0.0718, 0.9798], ["O", 0.5421, 0.1536, 0.4826], ["O", 0.8574, 0.4096, 0.9788], ["Ge", 0.2951, 0.4733, 0.6969], ["O", 0.2464, 0.2613, 0.9797], ["Ge", 0.4281, 0.6522, 0.8404], ["O", 0.104, 0.7737, 0.4263], ["Ge", 0.8134, 0.6665, 0.6997], ["O", 0.6738, 0.699, 0.5269], ["O", 0.749, 0.9641, 0.499], ["O", 0.8168, 0.0783, 0.7559], ["Ge", 0.4041, 0.9569, 0.726], ["O", 0.1474, 0.5513, 0.9797], ["Ge", 0.9588, 0.7242, 0.6221], ["Ge", 0.7279, 0.9245, 0.7574], ["O", 0.1511, 0.0445, 0.3961], ["O", 0.3319, 0.6346, 0.7182], ["Ge", 0.7346, 0.7434, 0.8365], ["O", 0.3365, 0.9878, 0.9791], ["O", 0.5617, 0.33, 0.9798], ["O", 0.9225, 0.3392, 0.4237], ["O", 0.4878, 0.4843, 0.8325], ["Ge", 0.1415, 0.5502, 0.5608], ["Ge", 0.1293, 0.3548, 0.6285], ["Ge", 0.8081, 0.8053, 0.5142], ["O", 0.9788, 0.9051, 0.6236], ["Ge", 0.7544, 0.7297, 0.9233], ["O", 0.558, 0.7763, 0.8376], ["Ge", 0.3702, 0.1444, 0.4952], ["Ge", 0.5779, 0.2634, 0.5875], ["O", 0.7537, 0.8259, 0.7166], ["O", 0.7937, 0.241, 0.5033], ["O", 0.4747, 0.8655, 0.4824], ["O", 0.9581, 0.3276, 0.7709], ["O", 0.4233, 0.7819, 0.9543], ["O", 0.71, 0.8554, 0.9554]]}, "definitions": "The barrier for holes is the channel's valence edge less the insulator's, and that for electrons is the insulator's conduction edge less the channel's. By our own rule, the glass's valence edge passes over one filled level for every 20 anions, which in oxides usually puts it 0.2 to 0.7 eV under the highest, and with nitrogen can put it further. Its conduction edge passes over up to as many empty levels that are spread over fewer than ten atoms.", "run_times": ["r²SCAN and HSE06 on the channel's crystal in our DFT code (8 atoms): 9 s on 16 vCPUs (AMD EPYC).", "melt, quench and vibrations of the glass with PET-MAD, 6 runs (114 atoms): 2,234 to 2,953 s each on 4 vCPUs (AMD EPYC).", "r²SCAN relaxation of the glass in our DFT code, 6 runs (114 atoms): 148 to 634 s each on 16 vCPUs (AMD EPYC, Intel Xeon).", "levels of the glass in our DFT code, once with HSE06 and twice with dielectric-dependent PBE0, 6 runs (114 atoms): 408 to 4,064 s each on 16 vCPUs (AMD EPYC, Intel Xeon).", "melt and quench of the insulator on the channel with PET-MAD, 10 runs (240 atoms): 772 to 3,277 s each on 16 vCPUs (AMD EPYC, Intel Xeon).", "r²SCAN relaxation of the stack in our DFT code, 10 runs (240 atoms): 94 to 391 s each on 16 vCPUs (AMD EPYC, Intel Xeon)."]}